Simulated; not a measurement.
{"formula": "C3H9F6N3O2V2", "space_group": "P222_1", "property": "pair of antisites", "of": {"defect": "F and O on each other's sites", "charge": 0}, "method": {"name": "r²SCAN+U+rVV10 (U = 1 eV on V) supercell, relaxed in a fixed cell", "program": "dft", "known_error": "It wasn't checked against measurement; in our tests larger cells changed it by up to 0.52 eV, and may change it by more where the two atoms aren't neighbours or leave their sites."}, "notes": ["Only the neutral defect was calculated, though in a crystal with a gap a charged one may cost less.", "An element's sites are numbered in the order in which the structure lists them.", "The remaining notes are on the crystal's structure and ground state.", "r²SCAN+U+rVV10 can choose the wrong magnetic order, or give one to a crystal that really has none.", "A U can give moments to a compound with one d electron that really has none, as it does the metal SrVO₃, and VO₂, whose ions really pair."], "structure": {"cell": {"a": 3.84, "b": 6.513, "c": 19.643}, "sites": [["V", "4e", 0.4289, 0.4347, 0.0821], ["C", "2c", 0, 0.1993, 0.25], ["C", "4e", 0.1011, 0.1239, 0.7216], ["O", "4e", 0.4337, 0.4825, 0.8417], ["N", "2a", 0.939, 0, 0], ["N", "4e", 0.1598, 0.0782, 0.2948], ["H", "2c", 0, 0.3645, 0.25], ["H", "4e", 0.096, 0.0424, 0.04], ["H", "4e", 0.2133, 0.2481, 0.6927], ["H", "4e", 0.2162, 0.1218, 0.5132], ["H", "4e", 0.3097, 0.1242, 0.3353], ["F", "4e", 0.0701, 0.4121, 0.4331], ["F", "4e", 0.4286, 0.144, 0.096], ["F", "4e", 0.435, 0.3219, 0.9744]], "relaxed_in": "r²SCAN+U+rVV10 (U = 1 eV on V)", "starting_structure": "a measured one from the Crystallography Open Database"}, "values": {"energy_to_exchange_two_nearby_atoms_eV": null}, "ground_state": {"method": "r²SCAN+U+rVV10", "program": "dft", "energy_above_hull_meV_per_atom": 105, "magnetic_order": "antiferromagnetic"}, "notes_on_the_results": {"notes": ["Its energy isn't settled. Of the 223 atoms over 5.0 Å away, it moves 2 by more than the 0.5 Å that is allowed. The largest such move is H's 0.84 Å, so the supercell may be too small for it, or the crystal unstable. In a supercell of 300 atoms that repeats every 13.0 Å, the calculation gave 0.03 eV for the exchange of F1–O (2.73 Å). A lone swap's energy in this crystal may be very different, so nothing here counts as a value. A learned potential (PET-OMat) finds the crystal itself ready to distort, which may be its own error, so DFT started from the undistorted crystal. Other minima weren't looked for, and one may be lower."]}, "run_times": {"this_property": ["Choice of a supercell: 2 s on 16 vCPUs (AMD EPYC).", "The learned potential PET-OMat, relaxations of a supercell with an antisite pair (300 atoms, 4 defect positions): 7.0 min on 16 vCPUs (Intel Xeon).", "r²SCAN+U+rVV10 relaxation in a fixed cell, 5 runs (300 atoms, 3 k-points, spin-polarised): from 6.6 min (9 steps) to 17 min (11 steps) on 16 vCPUs, summing to 58 min.", "r²SCAN+U+rVV10 single point, 7 runs (spin-polarised): from 32 s (100 atoms, 9 k-points) to 8.3 min (300 atoms, 8 k-points) on 16 vCPUs, summing to 29 min.", "Together these used 25 vCPU-hours.", "Its runs, timed or not, include those on the perfect crystal."]}}